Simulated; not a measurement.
{"formula": "Y11Au4In9", "space_group": "Cmmm", "property": "orbital make-up of the electronic states", "method": {"name": "r²SCAN, with Löwdin's projections of the states", "program": "our DFT code", "known_error": "In our tests on 61 crystals, our DFT code and VASP agreed within 0.05 eV on a centre and 1 point on a share nine times in ten, but another choice of orbitals often changes a share by 10 to 60% of itself, and typically moves a centre by 0.1 eV, or by 0.3 for an early metal's d and 0.7 for a metal's p."}, "notes": ["Our DFT code projects the states on free atoms' orbitals, made orthogonal by Löwdin's method, and our own script averages over energy, so counts and shares are approximate.", "A shell's centre is the mean energy of the middle 80% of its filled states, over all its element's atoms, and its marks are the means around their 10% and 90% points. Its count includes its share of the bonds, so a formally empty shell has one too.", "Energies are from the Fermi level, and states are counted down to −12 eV, or −17 for Y 4d, In 5s and In 5p. A shell may have gaps between its marks, so its centre is a mean and needn't be a level. Weight in a distant band can pull a mark far out, and the centre too.", "Densities of states are of both spins, and are converged to about 5%, except beside narrow peaks and in dips. Those at the Fermi level are averaged over about 0.1 eV, so beside a steep edge they take in its tail.", "The rest of the states lies in shells that aren't named, such as most elements' outer s, or in no orbital, as between the atoms. Most metals' empty p shells aren't projected on, so their neighbours' counts and shares take in part of that weight.", "The d shell of Y is wide enough to take in part of the neighbours' states, so its weight in the filled states and at the Fermi level can be too high.", "These states are calculated without spin–orbit coupling, which would split Au 5d and In 5p."], "caution": "The crystal's structure or ground state is in some doubt; see the notes after the results.", "structure": {"cell": {"a": 14.668, "b": 22.12, "c": 3.726}, "sites": [["Y", "2a", 0, 0, 0], ["Y", "4g", 0.3038, 0, 0], ["Y", "4i", 0, 0.1611, 0], ["Y", "4i", 0, 0.3692, 0], ["Y", "8p", 0.2406, 0.1724, 0], ["Au", "8q", 0.1512, 0.3999, 0.5], ["In", "2c", 0.5, 0, 0.5], ["In", "8q", 0.106, 0.2609, 0.5], ["In", "8q", 0.1413, 0.0726, 0.5]], "relaxed_in": "r²SCAN", "starting_structure": "a calculated one from the Alexandria database"}, "values": {"filled_shells": {"Y 4d": {"electrons_per_atom": 2.1, "centre_eV": -2.27, "lower_mark_eV": -5.9, "upper_mark_eV": -0.3}, "Au 5d": {"electrons_per_atom": 9.5, "centre_eV": -5.43, "lower_mark_eV": -6.0, "upper_mark_eV": -4.7}, "In 5s": {"electrons_per_atom": 1.2, "centre_eV": -5.86, "lower_mark_eV": -7.6, "upper_mark_eV": -3.0}, "In 5p": {"electrons_per_atom": 2.3, "centre_eV": -2.28, "lower_mark_eV": -5.7, "upper_mark_eV": -0.6}}, "states_at_the_fermi_level_per_eV_per_atom": 0.51, "mean_states_per_eV_per_atom_in_ranges_from_the_fermi_level": {"−1.5 to 0 eV": 0.55, "−0.3 to 0 eV": 0.55, "0 to 0.3 eV": 0.49, "0 to 1.5 eV": 0.71}, "shares_at_the_fermi_level_percent": {"Y 4d": 64, "In 5p": 21, "In 5s": 2, "Au 5d": 2, "the rest": 10}, "states_at_the_fermi_level_per_eV_per_atom_of_its_element": {"Y 4d": 0.71, "Au 5d": 0.07, "In 5s": 0.032, "In 5p": 0.29}}, "ground_state": {"method": "r²SCAN", "program": "our DFT code", "energy_above_hull_meV_per_atom": 0, "magnetic_order": "ferromagnetic", "kind_of_order_is_decided_in_this_method": false}, "notes_on_the_results": {"notes": ["Within 1.5 eV of the Fermi level the density of states, per eV and atom and averaged over about 0.1 eV, is highest (0.92) at +1.10 eV. Within 1.5 eV of the Fermi level it is lowest (0.45) at −0.60 eV.", "The remaining notes are on the crystal's structure and ground state.", "The magnetic order is undecided, since the lowest states are too close to rank with confidence. DFT often gives a metal weak moments that the real one lacks, so this one's may not be real."]}, "run_times": {"this_property": ["Our DFT code, r²SCAN single point with density of states, 2 runs (24 atoms, 648-point k-mesh for the density of states, spin-polarised): 8.2 min (90 k-points) and 14 min (350 k-points) on 16 vCPUs (Intel Xeon)."]}}